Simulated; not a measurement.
{"formula": "Ti6GaSn2", "space_group": "P-62m", "property": "relaxed structure and formation energy", "method": {"name": "r²SCAN", "program": "dft", "known_error": "On alloys and other crystals with few anions or none in our tests, it missed measured formation enthalpies by 0.05 eV per atom and volumes by 1.5% on average. Its competing phases and elements may have used any of our builds. Put on one zero, their energies agreed within 0.13 meV per atom in nine of ten, but about one magnetic run in fifty ended in another state."}, "notes": ["A learned potential took the relaxation's first steps, and DFT finished it. No distortion of lower symmetry was looked for, except any that an order of spins or orbitals brings, so the crystal may be unstable against one.", "The values with spin–orbit coupling rest on a further run, with no atom moved and the spins started along c. All the others leave it out.", "The hull is built from a list of measured and predicted phases of these elements, in the same method. Most of those were relaxed by a learned potential and then loosely by DFT, which in a few left the potential's cell as it was.", "In our tests the cohesive energies of 22 transition metals missed by 0.4 eV per atom on average, and a compound carries its elements' errors in proportion.", "The states at the Fermi level are averaged over about 0.1 eV.", "A label such as Ti1 counts that element's sites, in the structure's order.", "The formation energy is relative to ω-Ti (lower in r²SCAN than its usual form), α-Ga and grey Sn.", "Our list of phases has no other structure of this formula, so none was compared.", "r²SCAN puts grey tin, the reference for Sn, about 0.1 eV per atom too far below white tin, the metal (against the real difference in Mehl et al., arXiv:2010.07168). So a metal's formation energy can be about 0.1 eV too high for each Sn atom, as our fit to measured intermetallics also finds, with a wide scatter. That changes its energy above the hull only where elemental Sn is a competing phase."], "caution": "Some of these results are doubtful; see the notes after them.", "values": {"formation_energy_eV_per_atom": -0.374, "energy_above_hull_meV_per_atom": 52, "cohesive_energy_eV_per_atom": 4.54, "band_gap_eV": 0.0, "states_at_fermi_level_per_eV_per_atom": 0.7, "unenhanced_sommerfeld_coefficient_mJ_per_K2_per_mol_of_atoms": 1.65, "density_g_per_cm3": 6.02, "volume_Å3_per_atom": 18.2, "magnetic_order": "antiferromagnetic", "kind_of_order_is_decided_in_this_method": true, "net_moment_μB_per_formula_unit": 0.0, "formation_energy_with_spin_orbit_eV_per_atom": -0.375, "band_gap_with_spin_orbit_eV": 0.0, "states_at_fermi_level_with_spin_orbit_per_eV_per_atom": 0.7, "dimensions_of_bonding": 3, "is_polar": false, "nearest_neighbours_Å": {"Ti–Ga": 2.54, "Ti–Sn": 2.79}, "neighbours": {"Ti1": "1 Ga at 2.83 Å, 4 Sn at 2.87 Å and 6 Ti (4 at 3.06 and 2 at 3.19 Å)", "Ti2": "2 Ga at 2.54 Å (90° apart), 2 Sn at 2.79 Å and 8 Ti (4 at 3.06, 2 at 3.11 and 2 at 3.19 Å)", "Ga": "9 Ti (6 at 2.54 and 3 at 2.83 Å) [tricapped trigonal prism]", "Sn": "9 Ti (3 at 2.79 and 6 at 2.87 Å)"}, "shortest_distances_of_other_pairs_Å": {"Ga–Ga": 3.58, "Sn–Sn": 3.58}, "lowest_mixture_of_other_formulas": [{"formula": "Ti5GaSn2", "space_group": "I4/mcm", "share_of_atoms": 0.556, "formation_energy_eV_per_atom": -0.458, "structure_is_by_analogy": true}, {"formula": "Ti3Sn", "space_group": "Pm-3n", "share_of_atoms": 0.333, "formation_energy_eV_per_atom": -0.344, "structure_is_by_analogy": true}, {"formula": "Ti5Ga3", "space_group": "I4/mcm", "share_of_atoms": 0.111, "formation_energy_eV_per_atom": -0.507, "structure_is_from": "the Materials Project"}], "energy_above_that_mixture_meV_per_atom": 52}, "structure": {"cell": {"a": 7.272, "c": 3.578}, "sites": [["Ti", "3f", 0.3896, 0, 0], ["Ti", "3g", 0.7528, 0, 0.5], ["Ga", "1a", 0, 0, 0], ["Sn", "2d", "1/3", "2/3", 0.5]], "relaxed_in": "r²SCAN", "before_relaxation": {"source": "a calculated one from the Alexandria database", "space_group": "P-62m", "cell": {"a": 7.306, "c": 3.572}, "sites": [["Ti", "3f", 0.388, 0, 0], ["Ti", "3g", 0.7515, 0, 0.5], ["Ga", "1a", 0, 0, 0], ["Sn", "2d", "1/3", "2/3", 0.5]]}}, "notes_on_the_results": {"notes": ["Only some starts reach its moments, and DFT often gives such a metal moments that the real one lacks, so this one's may not be real.", "In its magnetic order, a distortion strains the crystal by up to 0.3% and shifts atoms by up to 0.01 Å, which is averaged out in the structure that is given."]}, "run_times": {"relaxation_and_ground_state": ["The learned potential PET-MAD, first guess at the structure, which DFT may not use (9 atoms): 10 s on 4 vCPUs (AMD EPYC).", "r²SCAN single point, 9 runs (9 atoms): from 13 s (396 k-points, light settings) to 42 s (112 k-points, spin-polarised) on 4 vCPUs (AMD EPYC), summing to 3.9 min.", "r²SCAN single point, 6 runs (spin-polarised): from 15 s (9 atoms, 396 k-points, light settings) to 1.9 min (18 atoms, 512 k-points) on 16 vCPUs (AMD EPYC), summing to 4.9 min.", "r²SCAN relaxation (9 atoms, 275 k-points, 5 steps): 31 s on 4 vCPUs (AMD EPYC).", "r²SCAN relaxation, 3 runs (spin-polarised, 5 steps): from 15 s (9 atoms, 275 k-points) to 73 s (18 atoms, 135 k-points) on 16 vCPUs (AMD EPYC), summing to 1.7 min.", "r²SCAN single point with band energies (18 atoms, 512 k-points, bands at 153 k-points, spin-polarised): 3.0 min on 16 vCPUs (AMD EPYC).", "r²SCAN single point with density of states (18 atoms, 4×4×4 k-mesh, 8×8×8 k-mesh for the density of states, spin-polarised): 54 s on 16 vCPUs (AMD EPYC).", "r²SCAN+SOC single point with density of states (18 atoms, 4×4×4 k-mesh, 8×8×8 k-mesh for the density of states): 1.7 min on 16 vCPUs (AMD EPYC).", "Together these used 3.6 vCPU-hours."]}}